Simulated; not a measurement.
{"formula": "FeNiCu", "space_group": "Imm2", "property": "relaxed structure and formation energy", "method": {"name": "r²SCAN", "program": "dft", "known_error": "On magnetic metals in our tests, it missed measured formation enthalpies by 0.08 eV per atom and volumes by 2% on average. Its competing phases and elements may have used any of our builds. Put on one zero, their energies agreed within 0.13 meV per atom in nine of ten, but about one magnetic run in fifty ended in another state."}, "notes": ["A learned potential took the relaxation's first steps, and DFT finished it. No distortion of lower symmetry was looked for, except any that an order of spins or orbitals brings, so the crystal may be unstable against one.", "The hull is built from a list of measured and predicted phases of these elements, in the same method. Most of those were relaxed by a learned potential and then loosely by DFT, which in a few left the potential's cell as it was.", "In our tests the cohesive energies of 22 transition metals missed by 0.4 eV per atom on average, and a compound carries its elements' errors in proportion.", "The states at the Fermi level are averaged over about 0.1 eV.", "The formation energy is relative to ferromagnetic bcc Fe, ferromagnetic fcc Ni and fcc Cu.", "r²SCAN puts the magnetic metals Cr, Fe and Co too low in energy beside many of their compounds, so one that has been made can seem unstable, most of all where that element is among its competing phases. In our tests, the formation energies of CoSb, Co₂P, Zr₂Co, HfCo₂, FeGe, FeSi and Cr₃Si lay about 0.1 to 0.2 eV per atom above measured ones, but those of Pt's alloys with Cr or Fe (CrPt₃, FePt, FePt₃ and Fe₃Pt) lay about as far below.", "r²SCAN can give a metal moments that are too large, or that the real one lacks, and can choose the wrong order."], "values": {"formation_energy_eV_per_atom": 0.0, "energy_above_hull_meV_per_atom": 69, "cohesive_energy_eV_per_atom": 4.4, "band_gap_eV": 0.0, "states_at_fermi_level_per_eV_per_atom": 0.48, "unenhanced_sommerfeld_coefficient_mJ_per_K2_per_mol_of_atoms": 1.14, "density_g_per_cm3": 8.74, "volume_Å3_per_atom": 11.27, "magnetic_order": "ferromagnetic", "kind_of_order_is_decided_in_this_method": true, "net_moment_μB_per_formula_unit": 3.6, "dimensions_of_bonding": 3, "is_polar": true, "nearest_neighbours_Å": {"Fe–Cu": 2.49, "Fe–Ni": 2.5}, "neighbours": {"Fe": "5 Cu (1 at 2.49 and 4 at 2.53 Å), 5 Ni (4 at 2.50 and 1 at 2.54 Å) and 2 Fe at 2.52 Å [cuboctahedron]", "Ni": "5 Fe (4 at 2.50 and 1 at 2.54 Å), 5 Cu (4 at 2.51 and 1 at 2.53 Å) and 2 Ni at 2.52 Å [cuboctahedron]", "Cu": "5 Fe (1 at 2.49 and 4 at 2.53 Å), 5 Ni (4 at 2.51 and 1 at 2.53 Å) and 2 Cu at 2.52 Å [cuboctahedron]"}, "lowest_mixture_of_other_formulas": [{"formula": "FeNi", "space_group": "P4/mmm", "share_of_atoms": 0.667, "formation_energy_eV_per_atom": -0.105, "structure_is_from": "the Materials Project"}, {"formula": "Cu", "share_of_atoms": 0.333}], "energy_above_that_mixture_meV_per_atom": 69}, "structure": {"cell": {"a": 2.523, "b": 3.546, "c": 7.561}, "sites": [["Fe", "2a", 0, 0, 0], ["Ni", "2a", 0, 0, 0.3362], ["Cu", "2a", 0, 0, 0.6709]], "relaxed_in": "r²SCAN", "before_relaxation": {"source": "a calculated one from the Alexandria database", "space_group": "Imm2", "cell": {"a": 2.53, "b": 3.596, "c": 7.589}, "sites": [["Fe", "2a", 0, 0, 0], ["Ni", "2a", 0, 0, 0.3366], ["Cu", "2a", 0, 0, 0.6699]]}}, "notes_on_the_results": {"notes": ["Another structure of this formula, one from the Materials Project in space group P3m1, lies 55 meV per atom above the crystal."]}, "run_times": {"relaxation_and_ground_state": ["The learned potential PET-OMat, first guess at the structure, which DFT may not use (3 atoms): 6 s on 4 vCPUs (Intel Xeon).", "r²SCAN single point, 9 runs: from 8 s (3 atoms, 243 k-points, spin-polarised) to 43 s (6 atoms, 1,300 k-points, spin-polarised) on 4 vCPUs (Intel Xeon), summing to 3.1 min.", "r²SCAN single point, 7 runs (spin-polarised, light settings): from 14 s (6 atoms, 800 k-points) to 53 s (12 atoms, 576 k-points) on 16 vCPUs, summing to 3.4 min.", "r²SCAN relaxation (3 atoms, 1,125 k-points, spin-polarised, 5 steps): 23 s on 4 vCPUs (Intel Xeon).", "r²SCAN relaxation, 3 runs (spin-polarised, 6 steps): from 7 s (6 atoms, 576 k-points) to 18 s (3 atoms, 6,561 k-points) on 16 vCPUs (AMD EPYC), summing to 34 s.", "r²SCAN single point with band energies (3 atoms, 6,561 k-points, bands at 915 k-points, spin-polarised): 41 s on 16 vCPUs (Intel Xeon).", "Together these used 89 vCPU-minutes."]}}